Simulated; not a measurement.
{"formula": "La2CoIrO6", "space_group": "P2_1/c", "property": "lattice thermal conductivity", "of": {"temperature_K": 300}, "method": {"name": "the phonons' Boltzmann equation with three-phonon, four-phonon and isotope scattering but none by spins, and wave-like tunnelling between branches, on forces from r²SCAN+U", "program": "The DFT code, phono3py 4.13 and FourPhonon 1.3, with our own scripts for the force constants", "known_error": "Our test against measurement left out runs that failed such a check."}, "notes": ["The crystal is taken as perfectly ordered, and any mixing of its elements on one kind of site, as in a solid solution, would usually lower the conductivity, and greatly if their masses differ widely.", "The forces are those of the ferromagnetic state that was calculated, at 0 K. Heat that the spins carry is left out, and so is their scattering of phonons. That scattering would lower the lattice's part, above all where the spins are disordered. In our test at 300 K, MnF₂, MnO and MnTe, and NiO and Fe₂O₃ with a U, came out at 0.7 to 1.4 times their measured conductivities, but Cr₂O₃ at 3.4 times.", "Wavevectors q are in the reciprocal axes of the conventional cell.", "The values leave out spin–orbit coupling.", "The remaining notes are on the crystal's structure and ground state.", "The magnetic orders were compared without spin–orbit coupling, which is strong on Ir, and can change which is lowest.", "r²SCAN+U can choose the wrong magnetic order, or give one to a crystal that really has none."], "caution": "Some of these results are doubtful; see the notes after them.", "structure": {"cell": {"a": 5.503, "b": 5.815, "c": 9.533, "beta": 124.41}, "sites": [["La", "4e", 0.2311, 0.0553, 0.7475], ["Co", "2a", 0, 0, 0], ["Ir", "2d", 0.5, 0, 0.5], ["O", "4e", 0.1557, 0.2025, 0.4515], ["O", "4e", 0.2676, 0.7074, 0.4577], ["O", "4e", 0.3365, 0.0233, 0.253]], "relaxed_in": "r²SCAN+U (U = 2.3 eV on Co)", "starting_structure": "a calculated one from the Materials Project"}, "values": {"conductivity_W_per_m_K": null}, "ground_state": {"method": "r²SCAN+U", "program": "dft", "energy_above_hull_meV_per_atom": 0, "magnetic_order": "ferromagnetic"}, "notes_on_the_results": {"notes": ["The conductivity isn't settled, since the fitted force constants miss the cubic forces by 30.5%, where the limit is 25%. That is a failure of the fit, which in a magnet or a metal can come of the electrons changing their state as the atoms move.", "The solution itself came to 4.17 W/(m K), as a mean over directions. That and the figures below may be far off, and count as no values. The force constants were fitted to the forces in 70 randomly displaced supercells, without the long-range forces of Born charges, for which the crystal's gap in r²SCAN+U is too narrow.", "By direction, the solution came to 4.17 W/(m K) along a, 3.59 along b and 4.24 along c, and its principal values are 3.59, 4.01 and 4.91. The lowest lies along b.", "The heat capacity is 2.72 MJ/(m³ K). In displacements as large as classical thermal motion's, the cubic forces are 17% of the harmonic ones. The strongest bonds set that figure, which says little of a loosely held atom. Over all the modes, most of which carry little heat, the phonons' widths are on average 2.5% of their frequencies. Four-phonon collisions make 4% of the scattering of those that carry the heat.", "Half of the heat is carried by phonons below 52 cm⁻¹, and nine tenths below 137, in a spectrum that reaches 651. Half is carried by free paths of over 36 nm, in modes that hold 0.59% of the heat capacity. Half is carried by phonons that are faster than 2.6 km/s, and half by those that live longer than 13 ps. These medians follow whichever modes still carry the heat, so more scattering can raise them.", "By frequency, in steps of 25 cm⁻¹ from zero, the shares of the heat are 12, 37, 25, 12, 3, 4, 2, 0 and 0%, with 5% above 225. By branch, counted from the lowest at each wavevector, the first 6 carry 20, 24, 30, 5, 4 and 2%, and the other 54 together 15%.", "These are the 8 modes with the largest shares of the heat on this mesh of 315 wavevectors, each with its number of equivalent wavevectors, its frequency, speed and lifetime, and their joint share: branch 3 at q = (1/9, 0, 0), ×2, 44 cm⁻¹, 5.1 km/s, 43 ps, 5.4%; branch 3 at q = (1/9, 0, −1/5), ×2, 40 cm⁻¹, 5.0 km/s, 45 ps, 5.2%; branch 3 at q = (0, 1/7, 1/5), ×4, 63 cm⁻¹, 4.9 km/s, 17 ps, 3.4%; branch 3 at q = (0, 0, 1/5), ×2, 47 cm⁻¹, 5.4 km/s, 23 ps, 3.2%; branch 3 at q = (1/9, 1/7, −1/5), ×4, 58 cm⁻¹, 4.7 km/s, 15 ps, 2.8%; branch 3 at q = (1/9, 1/7, 0), ×4, 60 cm⁻¹, 4.8 km/s, 14 ps, 2.6%; branch 3 at q = (0, 1/7, 0), ×2, 40 cm⁻¹, 4.5 km/s, 23 ps, 2.5%; branch 1 at q = (0, 0, 1/5), ×2, 23 cm⁻¹, 2.7 km/s, 63 ps, 2.2%. The modes nearest Γ also stand for the longer waves that the mesh misses, so their shares, and those of the lowest frequencies, depend on the mesh.", "It would be 4% higher without four-phonon scattering, the same with one isotope of each element, and the same by relaxation times. Tunnelling between modes gives 8% of it, or 0.33 W/(m K), which is left out of the shares of the heat above. Our own correction for the longest sound waves, which phono3py's mesh samples poorly, gives 16% of the conductivity. In grains of 100 nm, whose walls scatter every phonon, it is 2.86 W/(m K), or 69% as much. That includes 0.33 W/(m K) of tunnelling, which was calculated again with the walls' scattering added to the modes' widths. Of the heat in those grains, tunnelling aside, half is carried below 61 cm⁻¹ and nine tenths below 156, and the lowest three branches carry 64%. With tunnelling, the conductivity within such a grain is 2.83 W/(m K) along a, 2.62 along b and 2.84 along c. Tunnelling isn't calculated again for the mean values without four-phonon scattering and with one isotope of each element, but is held at 0.33 W/(m K).", "By the fitted force constants, the lowest optical mode at Γ is 77 cm⁻¹, with 79% of its kinetic energy on La and 13% on Ir; and the lowest mode of the waves that double the cell, at q = (0, 0, 1/2), is 54 cm⁻¹, moving the atoms mostly along a, with 54% of its kinetic energy on La, 25% on Ir and 13% on O. A mode can be low because its atoms are heavy, so these shares needn't show which atom is held most loosely.", "A separate calculation of its harmonic spectrum, by frozen waves, found no imaginary mode at its own wavevectors.", "The remaining notes are on the crystal's structure and ground state.", "The crystal has moments on Ir, which has no U, and in our tests on such compounds so narrow a gap in r²SCAN+U was typically a seventh of HSE06's."]}, "run_times": {"this_property": ["Drawing of randomly displaced supercells: 2 s on 4 vCPUs (AMD EPYC).", "r²SCAN+U single point, 74 runs (spin-polarised): from 2.5 min (60 atoms, 3×3×3 k-mesh) to 49 min (100 atoms, 24 k-points) on 16 vCPUs (AMD EPYC), summing to 9.0 h.", "phono3py and FourPhonon, phonon Boltzmann transport with three-phonon scattering and randomly sampled four-phonon processes, after a fit of force constants to given forces (20 atoms, 315 three-phonon q-points): 5.5 min on 16 vCPUs (AMD EPYC).", "Together these used 146 vCPU-hours."]}}